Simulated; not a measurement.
{"film": "amorphous In–Ga–Zn oxide (In:Ga:Zn = 1:2:1)", "defect": "an oxygen vacancy", "method": "Plane-wave PAW DFT in VASP 6.6.1, with the potentials In_d, Ga_d_GW, Zn, O and H, at 450 eV, in a periodic amorphous cell of about 72 metal atoms, made self-consistent at the one k-point (¼, ¼, ¼). Each run begins with a rough one in PBEsol, which in a charged cell gives a BRMIX warning, as it starts from neutral atoms. Every run is a single point at a structure that r²SCAN relaxed in our DFT code, in a cell that a learned potential had quenched. A defect's structure is a minimum from a search about one site. It needn't be the lowest there, nor its charge the stable one. The cell has one defect for about 100 O, and a uniform background cancels any charge. Its O are matched to the perfect film's by the least movement, which also names any vacant site, and a distance from the defect is from the nearest of that site and its H. r²SCAN and LAK are meta-GGAs, and HSE06 is a screened hybrid. A quadrupole coupling, as NMR sees it, is C_Q = eQV_zz/h, where V_zz is the largest principal value in size of the electric field gradient at the nucleus, with the atoms at rest and no spin. η is that tensor's asymmetry, from 0 to 1, and near 1 the sign of C_Q means little. Q is 2.85783 for ²H, −25.58 for ¹⁷O, 772 for ¹¹⁵In, 107 for ⁷¹Ga and 122 for ⁶⁷Zn, in mb (Pyykkö, Mol. Phys. 116, 1328, 2018), the last good to 8%. The cores are frozen, so their polarisation is left out. The atoms described are any H, any hydroxyl's O, the nearest metal to any H on metal and, where electrons are trapped, the nearby metal or pair of metals whose spheres gain most s electrons in r²SCAN. Beside an H, those must also match the metals that hold the electrons in our DFT code. If that leaves no O or no metal, the most changed one is added, which is that within 4 Å whose 1s level the defect moves most, up or down. In, Ga and Zn count as bonded to O within 2.65, 2.35 and 2.5 Å, and to H within 2.45, 2.2 and 2.25, and H to O within 1.3.", "film's_making": "The film is modelled by 8 cubic, periodic and stoichiometric cells of 171 atoms, with no surface and no hydrogen of their own. A learned potential cooled each from a melt, at 10 K/ps from 1,900 to 700 K, at no pressure. r²SCAN relaxed the cells to zero pressure, though a cube keeps a shear stress of about 1 GPa, and aged them: it put a vacancy (neutral, and +2) or a proton at each O, or a hydride beside each metal atom, relaxed, undid that and relaxed again, and kept any form that was over 0.04 eV lower with no O–O or metal–metal bond. A wider search can still find lower ones. A sputtered or ALD film isn't made so, and its structure may differ.", "known_errors": "Against PySCF's r²SCAN with all electrons in 11 small molecules, the gradients at In, Ga and Zn were on average 10 to 12% too small with the usual potentials, and 2 to 4% with semicore ones, which free the next s and p shells. With either they were about 4% too small at O, and 3% too large at H. In four cells of amorphous InGaZnO₄, semicore potentials raised In's by 10%, Ga's by 9% and Zn's by 4%. No value here is corrected for that. In five defects' cells with the usual potentials, a cutoff of 600 eV or four k-points moved an element's in r²SCAN by under 1% on average. No larger cell was tried, and no second code has repeated a film.", "lab_check": "Against seven measured couplings of Zn, Ga and O in crystalline oxides and hydroxides, r²SCAN's median miss was 20%, which misses our bar of 15%, LAK's 20% and HSE06's 18%. r²SCAN's were 20 to 26% too small at three Ga, 43% at the one Zn, and up to 17% too large at three O. With semicore potentials, which we tried afterwards, its median miss was 18%. We found none at In or H, or in a film.", "series": "Quadrupole couplings: oxygen vacancies in amorphous In–Ga–Zn oxide (In:Ga:Zn = 1:2:1)", "cell": {"name": "cell 8, site 113", "atoms_with_no_defect": "In18 Ga36 Zn18 O99", "side_Å": 12.93, "film's_density_g/cm³": 5.66}, "charge": "+2", "metals_about_the_vacant_site_in_the_perfect_film": "Ga2Zn", "atoms_within_4_Å_of_the_defect_or_described_below,_by_their_numbers_in_this_cell,_xyz_in_Å": "the vacant site: 0.00 0.00 0.00; O 157: -0.95 -0.58 1.74; Zn 57: -1.20 -1.68 0.22; Ga 45: 0.66 0.23 2.19; O 143: 2.17 0.70 1.18; O 147: 1.02 2.36 -1.04; Ga 44: 2.80 -0.64 0.07; O 108: 2.23 -1.03 -1.60; Ga 30: -0.38 2.08 -2.19; O 77: -3.01 -0.84 0.30; O 131: -2.07 1.92 -1.44; O 138: 2.13 -2.11 1.04; O 92: 0.27 1.97 2.71; O 134: 0.09 0.87 -3.43; Ga 39: -2.88 -0.36 2.22; Zn 66: 1.74 -0.03 -3.21; O 122: -1.24 -3.41 -0.44; O 101: 1.49 -0.85 3.41; In 2: -3.63 1.09 -0.42", "about_this_form": ["The perfect film here is a lower form of the cell, to which the search for this defect led."], "nuclei": [{"nucleus": "¹⁷O of atom 92", "is": "the most changed O within 4 Å", "neighbours_(and_how_many_O_each_metal_has)": "Ga at 1.85 Å (4 O), Ga at 1.86 Å (4 O), Zn at 2.00 Å (4 O)", "from_the_defect_Å": 3.36, "in_the_perfect_film": "Ga at 1.90 Å (5 O), Ga at 1.92 Å (4 O), Zn at 2.08 Å (4 O), Zn at 2.31 Å (4 O)", "moved_from_there_Å": 0.26, "in_the_perfect_film_in_r²SCAN": {"C_Q_MHz": 3.0, "η": 0.72}, "C_Q_MHz": {"r²SCAN": -2.89, "LAK": -2.72, "HSE06": -3.04}, "η": {"r²SCAN": 0.77, "LAK": 0.69, "HSE06": 0.8}}, {"nucleus": "⁶⁷Zn of atom 57", "is": "the most changed metal within 4 Å", "neighbours": "O at 1.85, 1.90 and 2.00 Å; nearest metal Zn at 2.82 Å", "from_the_defect_Å": 2.08, "in_the_perfect_film": "O at 1.87, 1.90, 2.04 and 2.16 Å; nearest metal Zn at 2.91 Å", "moved_from_there_Å": 0.19, "in_the_perfect_film_in_r²SCAN": {"C_Q_MHz": -32.2, "η": 0.89}, "C_Q_MHz": {"r²SCAN": 43.1, "LAK": 43.5, "HSE06": 44.1}, "η": {"r²SCAN": 0.85, "LAK": 0.83, "HSE06": 0.93}}], "other_atoms_within_4_Å": {"columns": "the atom (and its neighbours), its distance from the defect in Å, C_Q in MHz in the perfect film in r²SCAN, the same here in r²SCAN, LAK and HSE06, and η here in r²SCAN", "rows": ["O 157 (Ga2Zn, was Ga2Zn2) 2.07 3.34 5.98 5.58 6.19 0.49", "Ga 45 (4 O, was 5 O) 2.30 8.6 19.9 19.9 20.3 0.02", "O 143 (InGa2) 2.57 4.71 5.13 4.84 5.27 0.29", "O 147 (InGa2) 2.78 5.97 4.03 3.79 4.11 0.52", "Ga 44 (4 O) 2.87 -24.0 21.1 21.0 21.8 0.97", "O 108 (Ga2Zn) 2.93 5.80 5.14 4.88 5.26 0.52", "Ga 30 (4 O) 3.04 -9.3 31.9 31.9 33.0 0.24", "O 77 (In2GaZn) 3.14 1.97 2.19 1.96 2.34 0.14", "O 131 (InGaZn) 3.17 4.34 -4.99 -4.56 -5.31 0.94", "O 138 (Ga3) 3.17 3.79 3.40 3.14 3.55 0.41", "O 134 (InGaZn) 3.54 5.76 5.35 4.94 5.57 0.55", "Ga 39 (5 O) 3.65 -15.3 12.9 13.0 13.4 0.72", "Zn 66 (4 O) 3.65 -25.2 -23.2 -23.3 -24.4 0.70", "O 122 (In2Zn2) 3.66 2.93 -4.06 -3.84 -4.22 0.89", "O 101 (InGa2) 3.81 5.91 5.84 5.40 6.08 0.15", "In 2 (5 O) 3.82 159 96 95 100 0.56"]}, "run_times": ["r²SCAN ground state, with core levels and field gradients, in VASP, 2 runs (170 to 171 atoms): 557 to 610 s each on 16 vCPUs (Intel Xeon).", "LAK ground state, with core levels and field gradients, in VASP (170 atoms): 981 s on 16 vCPUs (AMD EPYC).", "HSE06 ground state, with core levels and field gradients, in VASP (170 atoms): 3,555 s on 16 vCPUs (AMD EPYC)."]}